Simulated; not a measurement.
{"formula": "Ba2GeSb4S10", "space_group": "P4_2/mbc", "property": "band gap under pressure", "method": {"name": "r²SCAN+rVV10, from cells of slightly less and more volume with the shape and atoms relaxed, at 0 K", "program": "dft", "known_error": "In our tests of r²SCAN on nine mostly stiff crystals without moments, the gap's dE/d ln V was on average 1.0 eV from the measured one and its dE/dP 7 meV per GPa, though a soft crystal's error per GPa can be many times that."}, "notes": ["The slopes leave out spin–orbit coupling, which can change them.", "The remaining notes are on the crystal's structure and ground state.", "The gap in r²SCAN+rVV10 is typically 20 to 30% too narrow, by our tests."], "structure": {"cell": {"a": 11.393, "c": 13.569}, "sites": [["Ba", "8g", 0.2334, 0.7334, 0.25], ["Ge", "4b", 0, 0, 0.25], ["Sb", "8h", 0.039, 0.845, 0], ["Sb", "8h", 0.1309, 0.4126, 0], ["S", "8h", 0.2306, 0.7437, 0], ["S", "16i", 0.0192, 0.1531, 0.3492], ["S", "16i", 0.021, 0.3185, 0.1335]], "relaxed_in": "r²SCAN+rVV10", "starting_structure": "a measured one from the Crystallography Open Database"}, "values": {"gap_slope_with_pressure_meV_per_GPa": -114, "gap_slope_with_log_volume_eV": 2.97, "least_direct_gap_slope_with_log_volume_eV": 2.97, "hydrostatic_bulk_modulus_GPa": 26.1}, "ground_state": {"method": "r²SCAN+rVV10", "program": "dft", "energy_above_hull_meV_per_atom": 0, "band_gap_eV": 1.41, "band_gap_with_spin_orbit_eV": 1.4, "magnetic_order": "none"}, "notes_on_the_results": {"notes": ["With 2% less and more volume (steps of 0.02 in ln V), and the shape and atoms relaxed, the pressure changes by +0.55 and −0.49 GPa, which is a bulk modulus of 26.1 GPa. Each 1% of volume changes a by 0.37% and c by 0.26%.", "The r²SCAN+rVV10 gap changes by −57 meV when squeezed and by +62 meV when stretched, so dE/d ln V is 2.97 eV and dE/dP is −113.8 meV per GPa.", "The gap stays direct, so the least direct gap has nearly the same slope."]}, "run_times": {"this_property": ["r²SCAN+rVV10 relaxation in a fixed cell, 5 runs (68 atoms, 36 k-points): from 37 s (1 step) to 1.9 min (7 steps) on 16 vCPUs (AMD EPYC), summing to 6.8 min.", "r²SCAN+rVV10 single point with band energies, 3 runs (68 atoms, 8 k-points, bands at 40 k-points): 73 to 90 s each on 16 vCPUs (AMD EPYC), summing to 4.0 min.", "Together these used 2.9 vCPU-hours."]}}